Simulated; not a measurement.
{"formula": "La2MgCoZn", "space_group": "P4/mmm", "property": "electric field gradients and quadrupole couplings", "method": {"name": "r²SCAN", "program": "dft", "known_error": "In our tests on 74 crystals, 83 quadrupole couplings of various elements lay typically 10% from the measured ones, and within 25% four times in five, though small ones can be far off."}, "notes": ["The gradients are for atoms at rest. Vzz is the tensor's principal value of largest size. A coupling is the size of eQVzz/h, for the isotope's tabulated quadrupole moment Q (Stone, IAEA, INDC(NDS)-0833, 2021).", "The remaining notes are on the crystal's structure and ground state.", "r²SCAN puts the magnetic metals Cr, Fe and Co too low in energy beside many of their compounds, so one that has been made can seem unstable, most of all where that element is among its competing phases."], "caution": "Some of these results are doubtful; see the notes after them.", "values": {"sites": {"La": {"Vzz_1e21_V_per_m2": 9.93, "asymmetry": 0.79, "isotope": "139La", "quadrupole_coupling_size_MHz": 49.5, "highest_NQR_line_MHz": 9.89}, "Mg": {"Vzz_1e21_V_per_m2": -1.86, "asymmetry": 0.0, "isotope": "25Mg", "quadrupole_coupling_size_MHz": 8.94, "highest_NQR_line_MHz": 2.68}, "Co": {"Vzz_1e21_V_per_m2": -14.1, "asymmetry": 0.0, "Vzz_axis": "along c (towards a neighbouring Zn)", "isotope": "59Co", "quadrupole_coupling_size_MHz": 144, "highest_NQR_line_MHz": 30.8}, "Zn": {"Vzz_1e21_V_per_m2": -13.6, "asymmetry": 0.0, "isotope": "67Zn", "quadrupole_coupling_size_MHz": 40.2, "highest_NQR_line_MHz": 12.0}}}, "structure": {"cell": {"a": 5.212, "c": 4.828}, "sites": [["La", "2e", 0, 0.5, 0.5], ["Mg", "1a", 0, 0, 0], ["Co", "1d", 0.5, 0.5, 0.5], ["Zn", "1c", 0.5, 0.5, 0]], "relaxed_in": "r²SCAN", "starting_structure": "a calculated one from the Alexandria database"}, "ground_state": {"method": "r²SCAN", "program": "dft", "energy_above_hull_meV_per_atom": 146, "magnetic_order": "none"}, "notes_on_the_results": {"notes": ["By Löwdin's projections, Co's d orbitals hold 8.07 electrons, and dxy + dx²−y² − (dxz + dyz)/2 − dz² is −0.05, with z along the axis of Vzz. These counts move charge from anions to cations, so they compare only between sites with like neighbours, and to about 0.03 electron. A positive imbalance makes Vzz more positive, but uneven p orbitals, which aren't counted, often outweigh it.", "At La, Mg and Zn, a coarser mesh of k-points may change the gradient by up to a quarter, or by 0.04 × 10²¹ V/m² where it is small."]}, "run_times": {"this_property": ["r²SCAN single point with electric field gradients, 2 runs (5 atoms): 46 s (1,400 k-points) and 76 s (2,904 k-points) on 4 vCPUs (Intel Xeon).", "r²SCAN single point (5 atoms, 640 k-points): 43 s on 4 vCPUs (Intel Xeon).", "Together these used 11 vCPU-minutes."]}}